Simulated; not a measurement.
{"material": "amorphous In₆₄Si₂₀Zn₁₆ oxide", "family": "amorphous oxide semiconductors", "design": {"base": "In", "second": "Si", "second_percent": 20, "third": "Zn", "third_percent": 16, "fourth": null, "fourth_percent": 0}, "nominal_atomic_percent": {"In": 25.4, "O": 60.32, "Si": 7.94, "Zn": 6.35}, "method": "One cell of this glass, which learned potentials quenched from the melt and DFT then relaxed. One cell's values scatter about the glass's. Springs kept the hot anions from pairing. So fast a quench leaves more disorder than a real glass has, and the composition may really crystallise or unmix. VASP then calculated the cells in r²SCAN+rVV10 at one k-point, without spin. A cell counts as relaxed if no force is over 0.15 eV/Å. A learned potential proposes how the ions follow a strain or a field, and directions in which it slides are pinned. That can leave one cell's modulus a fifth too high. The moduli are Voigt's averages, an upper bound. Neighbours are counted within 1.32 times the cation's usual distance to its three nearest anions, and their means are over the cations. The mean bond length averages each kind of bond's median. The formation energy is from the elements' crystals and molecules, whose runs had their own cutoff and k-meshes, with no correction. The electrons' responses are plain r²SCAN's. The spectrum is of independent electrons on a finer mesh, with the empty bands raised by HSE06's shift. Tauc's line is fitted where α is 30,000 to 200,000 per cm, and no gap is given where it ends well below the cells' lowest transitions. The index is at 633 nm, from ε∞ in a finite field, with that spectrum's dispersion.", "check_against_measurements": {"summary": "Against measurements on dense films and bulk glasses of oxides and oxynitrides, this method's mean error, and its root-mean-square error in a change, were: density 1% low and 5% (45 cases); Young's modulus 18% low and 21% (29 cases); index 1% high and 3% (34 cases); dielectric constant κ 3% low and 37% (76 cases); Tauc gap 13% low and 23% (31 cases, and 1 with no value). Over amorphous materials of all sorts, they were 1% high and 2% for 50 bond lengths, and 1% high and 13% for 53 coordination numbers. No formation energy or thermal conductivity was compared.", "properties": {"density": {"bar": "met", "least_change_taken_as_resolved": "12%"}, "Young's modulus": {"bar": "missed, with an error in a change of 21% (23% among films), against a bar of 11% and 64% for predicting no change", "least_change_taken_as_resolved": "26%"}, "refractive index": {"bar": "missed, with an error in a change of 4.1% among films, against a bar of 3.5% and 19% for predicting no change", "least_change_taken_as_resolved": "7%"}, "dielectric constant κ": {"bar": "missed, with an error in a change of 37% (45% among films), against a bar of 15% and 90% for predicting no change", "least_change_taken_as_resolved": "57%"}, "mean bond length": {"bar": "missed, with an error in a change of 2.7% among films, against a bar of 2% and 22% for predicting no change", "least_change_taken_as_resolved": "4%"}, "mean coordination number": {"bar": "missed, with an error in a change of 13% (15% among films), against a bar of 10% and 69% for predicting no change", "least_change_taken_as_resolved": "17%"}}}, "atoms_in_the_cell": {"In": 26, "O": 61, "Si": 8, "Zn": 6}, "density_g_per_cm3": 5.944, "youngs_modulus_gpa": 111.65, "mean_coordination": 5.225, "mean_bond_length_angstrom": 2.072, "formation_energy_ev_per_atom": -2.06, "bulk_modulus_gpa": 114.981, "shear_modulus_gpa": 41.718, "failures": [], "structure_from_the_learned_potential": {"cubic_cell_side_angstrom": 10.886, "positions_angstrom": {"In": [[0.585, 5.912, 5.023], [10.392, 0.525, 8.208], [7.176, 6.298, 8.657], [7.481, 0.189, 5.588], [2.522, 8.408, 3.925], [2.022, 3.194, 7.167], [4.27, 6.197, 6.469], [7.893, 7.547, 5.667], [3.689, 10.666, 1.561], [0.163, 3.065, 10.466], [9.953, 4.608, 7.66], [7.987, 3.089, 10.179], [4.948, 3.212, 8.708], [4.38, 7.485, 1.001], [1.499, 8.539, 10.413], [2.352, 8.65, 7.349], [2.548, 5.23, 9.674], [10.145, 8.396, 2.48], [6.894, 4.287, 5.291], [6.603, 1.782, 2.732], [10.013, 2.563, 5.158], [10.046, 7.943, 8.141], [1.85, 0.73, 5.134], [0.979, 5.584, 2.057], [3.275, 2.757, 1.215], [8.99, 3.797, 2.338]], "O": [[9.611, 2.773, 8.874], [8.614, 3.652, 6.312], [5.705, 2.784, 4.337], [0.625, 1.536, 6.686], [6.183, 6.329, 1.441], [10.47, 4.786, 3.38], [5.614, 9.259, 1.022], [4.126, 3.913, 10.472], [2.511, 10.07, 9.0], [3.697, 6.866, 2.871], [8.737, 6.875, 1.963], [2.343, 7.132, 5.712], [4.744, 5.276, 4.712], [6.572, 4.558, 9.565], [9.846, 6.513, 6.366], [2.901, 9.992, 5.865], [1.664, 4.183, 0.652], [10.516, 10.436, 1.875], [7.114, 3.175, 1.224], [10.368, 2.106, 1.378], [1.025, 1.264, 9.622], [1.173, 7.448, 8.587], [7.073, 10.831, 3.522], [1.928, 1.073, 1.866], [0.444, 1.622, 3.794], [8.386, 2.468, 3.794], [3.468, 4.757, 7.786], [6.099, 7.634, 9.915], [5.474, 0.791, 6.019], [3.512, 0.996, 10.668], [6.869, 7.623, 3.707], [6.498, 9.237, 5.916], [0.797, 7.305, 3.382], [3.251, 2.274, 5.48], [9.254, 6.113, 9.11], [0.959, 4.222, 8.807], [8.398, 0.827, 10.343], [4.303, 4.359, 2.206], [3.24, 1.826, 8.267], [4.392, 8.014, 7.432], [8.187, 8.906, 0.312], [2.23, 4.93, 3.72], [7.532, 5.114, 3.448], [0.492, 4.108, 6.073], [0.8, 9.888, 4.31], [3.072, 6.981, 10.449], [5.45, 3.319, 6.716], [9.373, 8.697, 4.537], [6.589, 6.03, 6.578], [8.232, 0.301, 7.739], [4.674, 1.462, 2.104], [0.195, 7.271, 0.754], [6.469, 1.855, 9.106], [4.196, 9.64, 3.518], [7.954, 8.113, 7.774], [10.821, 9.482, 6.793], [9.461, 4.393, 0.37], [6.454, 10.091, 9.439], [10.513, 9.631, 9.531], [2.642, 8.952, 1.276], [9.518, 0.314, 5.344]], "Si": [[6.691, 8.946, 10.67], [2.591, 0.78, 9.369], [7.29, 6.488, 2.629], [0.348, 1.043, 2.248], [3.778, 5.3, 3.413], [4.883, 2.254, 5.623], [7.38, 0.54, 9.109], [10.353, 9.799, 5.25]], "Zn": [[9.453, 6.342, 0.156], [6.061, 8.867, 7.835], [4.743, 9.936, 5.441], [5.71, 4.536, 0.726], [9.507, 10.323, 0.181], [6.117, 9.286, 3.074]]}}, "structure_relaxed_by_dft": {"cubic_cell_side_angstrom": 10.855, "positions_angstrom": {"In": [[0.581, 5.913, 5.032], [10.37, 0.542, 8.154], [7.131, 6.296, 8.637], [7.48, 0.228, 5.544], [2.502, 8.379, 3.874], [2.025, 3.188, 7.147], [4.261, 6.193, 6.444], [7.868, 7.547, 5.662], [3.694, 10.627, 1.554], [0.168, 3.04, 10.436], [9.917, 4.593, 7.649], [7.966, 3.082, 10.142], [4.929, 3.217, 8.683], [4.367, 7.459, 0.995], [1.489, 8.516, 10.39], [2.337, 8.626, 7.321], [2.513, 5.239, 9.639], [10.092, 8.364, 2.467], [6.876, 4.285, 5.292], [6.587, 1.766, 2.713], [10.018, 2.605, 5.112], [10.013, 7.926, 8.126], [1.871, 0.736, 5.1], [0.957, 5.542, 2.071], [3.263, 2.742, 1.198], [8.953, 3.767, 2.323]], "O": [[9.589, 2.734, 8.838], [8.591, 3.636, 6.3], [5.714, 2.776, 4.318], [0.649, 1.541, 6.655], [6.147, 6.303, 1.45], [10.427, 4.722, 3.413], [5.591, 9.25, 1.034], [4.087, 3.912, 10.433], [2.514, 10.019, 8.991], [3.653, 6.827, 2.844], [8.706, 6.831, 1.96], [2.338, 7.125, 5.686], [4.739, 5.27, 4.692], [6.549, 4.55, 9.541], [9.802, 6.508, 6.351], [2.899, 9.999, 5.886], [1.649, 4.169, 0.661], [10.475, 10.394, 1.872], [7.086, 3.158, 1.209], [10.315, 2.086, 1.367], [1.04, 1.257, 9.59], [1.165, 7.406, 8.565], [7.09, 10.788, 3.486], [1.915, 1.061, 1.819], [0.464, 1.615, 3.772], [8.381, 2.418, 3.784], [3.451, 4.762, 7.761], [6.061, 7.606, 9.917], [5.473, 0.795, 6.007], [3.543, 0.984, 10.63], [6.841, 7.58, 3.716], [6.503, 9.236, 5.883], [0.768, 7.269, 3.376], [3.25, 2.293, 5.454], [9.209, 6.093, 9.076], [0.945, 4.203, 8.784], [8.343, 0.835, 10.337], [4.288, 4.324, 2.199], [3.248, 1.812, 8.232], [4.382, 8.004, 7.412], [8.165, 8.882, 0.321], [2.213, 4.89, 3.726], [7.505, 5.069, 3.438], [0.496, 4.117, 6.07], [0.819, 9.85, 4.283], [3.065, 6.978, 10.41], [5.441, 3.328, 6.697], [9.346, 8.678, 4.522], [6.564, 6.03, 6.564], [8.212, 0.296, 7.717], [4.647, 1.458, 2.128], [0.191, 7.248, 0.751], [6.438, 1.855, 9.069], [4.178, 9.608, 3.518], [7.926, 8.111, 7.773], [10.823, 9.437, 6.768], [9.444, 4.373, 0.361], [6.427, 10.062, 9.416], [10.489, 9.617, 9.492], [2.618, 8.922, 1.296], [9.525, 0.323, 5.351]], "Si": [[6.664, 8.926, 10.652], [2.605, 0.765, 9.339], [7.261, 6.449, 2.631], [0.342, 1.028, 2.232], [3.759, 5.266, 3.403], [4.881, 2.257, 5.603], [7.35, 0.543, 9.08], [10.342, 9.77, 5.23]], "Zn": [[9.422, 6.326, 0.143], [6.042, 8.875, 7.799], [4.728, 9.903, 5.441], [5.683, 4.517, 0.715], [9.485, 10.314, 0.169], [6.105, 9.249, 3.083]]}}, "run_times": ["melt and quench on the learned potential PET-MAD-S 1.6 (with VASP's single points, to correct its pressure), 6 runs (96 to 103 atoms): 2,959 to 5,709 s each on 16 vCPUs (AMD EPYC).", "r²SCAN+rVV10 relaxation in VASP, 6 runs (96 to 103 atoms): 635 to 6,289 s each on 16 vCPUs (AMD EPYC).", "r²SCAN response to a field in VASP, 4 runs (101 to 103 atoms): 2,221 to 2,573 s each on 16 vCPUs (AMD EPYC).", "r²SCAN+rVV10 force constants in VASP, 4 runs (101 to 103 atoms): 1,196 to 2,200 s each on 16 vCPUs (AMD EPYC, Intel Xeon).", "r²SCAN+rVV10 elastic constants in VASP, 6 runs (96 to 103 atoms): 2,281 to 3,607 s each on 16 vCPUs (AMD EPYC, Intel Xeon).", "HSE06 levels in VASP, 4 runs (101 to 103 atoms): 217 to 299 s each on 16 vCPUs (AMD EPYC).", "r²SCAN optical spectrum in VASP, 4 runs (101 to 103 atoms): 1,518 to 2,279 s each on 16 vCPUs (AMD EPYC, Intel Xeon)."]}